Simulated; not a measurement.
{"formula": "LiCuAl2S4", "space_group": "I-4", "property": "spin–orbit splittings at the band edges", "method": {"name": "r²SCAN with spin–orbit coupling", "program": "dft", "known_error": "In our tests on 11 semiconductors with no atom heavier than tellurium, r²SCAN's split-off energies were typically 5% under the measured ones (in Carrier and Wei, arXiv:cond-mat/0403409), while its gaps are usually too narrow, and its spin splittings have had only one test against measurement (Sakano et al., arXiv:1205.3005)."}, "notes": ["The bands, and so the gap, were made self-consistent with spin–orbit coupling, with no atom moved.", "Coordinates of k are in the reciprocal axes of the conventional cell.", "The remaining notes are on the crystal's structure and ground state.", "r²SCAN puts Cu's and Ag's filled d levels too high, so such a compound's gap is typically 0.6 to 1.1 eV too narrow, and can close."], "structure": {"cell": {"a": 5.396, "c": 10.408}, "sites": [["Li", "2a", 0, 0, 0], ["Cu", "2c", 0, 0.5, 0.25], ["Al", "2b", 0, 0, 0.5], ["Al", "2d", 0, 0.5, 0.75], ["S", "8g", 0.2346, 0.2444, 0.6276]], "relaxed_in": "r²SCAN", "starting_structure": "a calculated one, made by putting other elements into a structure from the Materials Project or the Crystallography Open Database and relaxing it with the learned potential PET-OMat"}, "values": {"r²SCAN_gap_without_the_coupling_eV": 2.72, "r²SCAN_gap_with_the_coupling_eV": 2.7, "valence_top_at": "near k = (0.34, 0.06, 0.97)", "conduction_bottom_at": "Γ", "valence_spin_splitting_meV": 29, "conduction_spin_splitting_meV": 0, "conduction_spin_splitting_coefficient_α_eV_Å": "under 0.05"}, "ground_state": {"method": "r²SCAN", "program": "dft", "energy_above_hull_meV_per_atom": 6, "magnetic_order": "none"}, "notes_on_the_results": {"notes": ["Without the coupling, the valence edge at Γ has three levels within 84 meV. With it, the second pair of levels there lies 80 meV lower than the first, and the third 114 meV lower. The closest fit to one threefold level has a split-off energy of 58 meV. That doesn't count as a value, since unrelated levels can fit an energy so far under their spread by chance.", "Without the coupling, the conduction edge isn't a threefold level that lies clear of the other bands, so it gets no split-off energy.", "Spins at the valence edge: the band's two branches lie 29 meV apart. The edge is a valley away from the k-points at which time reversal makes them meet, so it has no linear coefficient.", "Spins at the conduction edge: the band's two branches lie within 1 meV of each other. Near Γ they have no splitting that is linear in k, or one with a coefficient under 0.05 eV Å. The fit gives about 0.023, which is too small to be resolved here."]}, "run_times": {"this_property": ["r²SCAN+SOC single point with band energies (8 atoms, 75 k-points, with a search for the band edges over many further k-points): 12 s on 16 vCPUs (Intel Xeon)."]}}